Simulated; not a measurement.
{"formula": "Ca3V2O3S4", "space_group": "P6_3", "property": "lattice thermal conductivity", "of": {"temperature_K": 300}, "method": {"name": "the phonons' Boltzmann equation with three-phonon, four-phonon and isotope scattering but none by spins, and wave-like tunnelling between branches, on forces from r²SCAN", "program": "The DFT code, phono3py 4.13 and FourPhonon 1.3, with our own scripts for the force constants", "known_error": "In our test of r²SCAN near 300 K on 44 crystals that are bonded in three dimensions, it lay typically 13% above single crystals' measured values and 50% above polycrystals', and one in ten was off by a factor of 2. None of those was a metal or a magnet, or held hydrogen."}, "notes": ["The crystal is taken as perfectly ordered, and any mixing of its elements on one kind of site, as in a solid solution, would usually lower the conductivity, and greatly if their masses differ widely.", "The conductivity is a mean over directions, for the perfect lattice as it is at 0 K, whether or not that survives to this temperature.", "The force constants were fitted to the forces in 58 randomly displaced supercells, without the long-range forces of Born charges, for which the crystal's gap in r²SCAN is too narrow.", "The forces are those of the ferromagnetic state that was calculated, at 0 K. Heat that the spins carry is left out, and so is their scattering of phonons. That scattering would lower the lattice's part, above all where the spins are disordered. In our test at 300 K, MnF₂, MnO and MnTe, and NiO and Fe₂O₃ with a U, came out at 0.7 to 1.4 times their measured conductivities, but Cr₂O₃ at 3.4 times.", "The strongest bonds set the cubic forces' share, which says little of a loosely held atom.", "The carriers' medians are weighted by the heat that each mode carries, and that of the free path needn't be the product of the other two. These medians follow whichever modes still carry the heat, so more scattering can raise them.", "Branches are counted from the lowest at each wavevector.", "The phonons' mesh has 225 wavevectors, and a listed mode's share of the heat is that of all its equivalent wavevectors together. The modes nearest Γ also stand for the longer waves that the mesh misses, so their shares, and those of the lowest frequencies, depend on the mesh.", "Tunnelling between branches is in the conductivity, and is left out of the shares of the heat and of the medians.", "An element's sites are numbered in the order in which the structure lists them.", "The heat capacity and the diffusivity too are the vibrations' alone.", "Wavevectors q are in the reciprocal axes of the conventional cell.", "The remaining notes are on the crystal's structure and ground state.", "r²SCAN can choose the wrong magnetic order, or give one to a crystal that really has none."], "caution": "Some of these results are doubtful; see the notes after them.", "values": {"conductivity_W_per_m_K": 1.5, "conductivity_by_axis_W_per_m_K": {"a": 1.2, "b": 1.2, "c": 2.1}, "isotopically_pure_conductivity_W_per_m_K": 1.5, "conductivity_in_100_nm_grains_W_per_m_K": 1.3, "conductivity_by_axis_within_one_100_nm_grain_W_per_m_K": {"a": 1.0, "b": 1.0, "c": 1.8}, "frequency_below_which_heat_is_carried_in_100_nm_grains_cm-1": {"50%": 53, "90%": 194}, "percent_of_heat_by_the_lowest_three_branches_in_100_nm_grains": 64, "lattice_thermal_diffusivity_mm2_per_s": 0.76, "isochoric_heat_capacity_MJ_per_m3_K": 1.97, "heat_carriers": {"median_free_path_nm": 12, "median_speed_km_per_s": 2.3, "median_lifetime_ps": 4.9, "percent_of_heat_capacity_that_carries_half_the_heat": 0.7}, "frequency_below_which_heat_is_carried_cm-1": {"50%": 44, "90%": 170}, "percent_of_heat_by_frequency_cm-1": {"0 to 50": 51, "50 to 100": 29, "100 to 150": 8, "150 to 200": 4, "200 to 250": 3, "250 to 300": 2, "over 300": 4}, "percent_of_heat_by_branch": {"1": 21, "2": 23, "3": 26, "4": 3, "5": 2, "6": 1, "7 to 72": 23}, "modes_that_carry_the_most_heat": [{"branch": 3, "at": "q = (1/5, 0, 0)", "equivalent_wavevectors": 6, "frequency_cm-1": 43, "speed_km_per_s": 4.8, "lifetime_ps": 9.6, "percent_of_heat": 10.1}, {"branch": 3, "at": "q = (1/5, 0, 1/9)", "equivalent_wavevectors": 12, "frequency_cm-1": 53, "speed_km_per_s": 4.4, "lifetime_ps": 5.0, "percent_of_heat": 6.9}, {"branch": 2, "at": "q = (1/5, 0, 1/9)", "equivalent_wavevectors": 12, "frequency_cm-1": 29, "speed_km_per_s": 2.7, "lifetime_ps": 13, "percent_of_heat": 6.9}, {"branch": 3, "at": "q = (0, 0, 1/9)", "equivalent_wavevectors": 2, "frequency_cm-1": 35, "speed_km_per_s": 5.3, "lifetime_ps": 14, "percent_of_heat": 4.7}, {"branch": 1, "at": "q = (1/5, 0, 0)", "equivalent_wavevectors": 6, "frequency_cm-1": 17, "speed_km_per_s": 2.6, "lifetime_ps": 14, "percent_of_heat": 4.3}, {"branch": 1, "at": "q = (1/5, 0, 1/9)", "equivalent_wavevectors": 12, "frequency_cm-1": 24, "speed_km_per_s": 2.4, "lifetime_ps": 9.3, "percent_of_heat": 3.9}, {"branch": 2, "at": "q = (1/5, 0, 0)", "equivalent_wavevectors": 6, "frequency_cm-1": 22, "speed_km_per_s": 2.3, "lifetime_ps": 15, "percent_of_heat": 3.6}, {"branch": 2, "at": "q = (1/5, 0, 2/9)", "equivalent_wavevectors": 12, "frequency_cm-1": 41, "speed_km_per_s": 2.5, "lifetime_ps": 5.9, "percent_of_heat": 2.2}], "heat_capacity_weighted_anharmonic_linewidth_percent_of_frequency": 3.1, "cubic_forces_at_classical_thermal_displacements_percent_of_harmonic": 17, "four_phonon_percent_of_heat_carrying_phonons_scattering": 9, "tunnelling_percent_of_conductivity": 26}, "structure": {"cell": {"a": 9.243, "c": 5.791}, "sites": [["Ca", "6c", 0.0582, 0.3765, 0], ["V", "2a", 0, 0, 0.2825], ["V", "2b", "1/3", "2/3", 0.6271], ["O", "6c", 0.1375, 0.5961, 0.7294], ["S", "2b", "1/3", "2/3", 0.2442], ["S", "6c", 0.0331, 0.2273, 0.5329]], "relaxed_in": "r²SCAN", "starting_structure": "a guess, made by putting other elements into another crystal's structure, and relaxing or resizing it with learned potentials"}, "ground_state": {"method": "r²SCAN", "program": "dft", "energy_above_hull_meV_per_atom": 28, "magnetic_order": "ferromagnetic", "kind_of_order_is_decided_in_this_method": false}, "notes_on_the_results": {"notes": ["The conductivity would be 8% higher without four-phonon scattering, and 1% lower in the relaxation-time approximation.", "Our own correction for the longest sound waves, which phono3py's mesh samples poorly, gives 13% of the conductivity.", "The grains' walls are taken to scatter every phonon. The conductivity in grains includes 0.39 W/(m K) of tunnelling, which was calculated again with the walls' scattering added to the modes' widths. The values by axis within one grain include tunnelling.", "Tunnelling isn't calculated again for the mean values without four-phonon scattering and with one isotope of each element, but is held at 0.39 W/(m K).", "By the fitted force constants, the lowest optical mode at Γ is 71 cm⁻¹, moving the atoms mostly along c, with 41% of its kinetic energy on S (38% on S2), 28% on V (23% on V1) and 26% on Ca; and the lowest mode of the waves that double the cell, at M, is 42 cm⁻¹, moving the atoms mostly perpendicular to c, with 33% of its kinetic energy on Ca, 31% on S (27% on S2), 25% on V (17% on V1) and 12% on O. A mode can be low because its atoms are heavy, so these shares needn't show which atom is held most loosely. But a separate calculation by frozen waves gave 42 cm⁻¹ for the lowest optical mode at Γ and 14 cm⁻¹ for the lowest mode of the waves that double the cell. So at least one of the two calculations is off there, and the conductivity may be too.", "In its harmonic spectrum, by frozen waves, a mode at Γ or on the zone's boundary is too soft, beside the calculation's noise, to be sure of its frequency or that it's real.", "The remaining notes are on the crystal's structure and ground state.", "The magnetic order is undecided, since the lowest states are too close to rank with confidence.", "A distortion to a lower symmetry shifts atoms by up to 0.01 Å, which is averaged out in the structure that is given.", "Without a U, the gap in r²SCAN of a compound with moments on an open d shell can be several times too narrow."]}, "run_times": {"this_property": ["Drawing of randomly displaced supercells: 3 s on 4 vCPUs (AMD EPYC).", "r²SCAN single point, 62 runs (spin-polarised): from 1.7 min (72 atoms, 15 k-points) to 13 min (72 atoms, 48 k-points) on 16 vCPUs, summing to 5.4 h.", "phono3py and FourPhonon, phonon Boltzmann transport with three-phonon scattering and randomly sampled four-phonon processes, after a fit of force constants to given forces (24 atoms, 225 three-phonon q-points): 4.1 min on 16 vCPUs (AMD EPYC).", "Together these used 87 vCPU-hours."]}}